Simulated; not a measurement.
{"material": "amorphous Be₂Y₂O₅ on 4H-SiC", "family": "amorphous insulators on GaN and silicon carbide", "design": {"channel": "4H-SiC", "host": "Y", "guest": "Be", "share": 0.5, "nitrogen": 0}, "what": "one periodic stack of amorphous Be₂Y₂O₅ and 4H-SiC(0001), with two interfaces", "formula": "Be24Y24C120H24O72Si120", "method": "Quenched from the melt with the learned potential PET-MAD, and partly relaxed in r²SCAN with the channel's inner planes held. The barriers use this stack's line-up, HSE06 edges for the channel, and dielectric-dependent PBE0 edges for the vibrating glass. The channel is two mirrored halves, whose backs are capped with hydrogen and face each other across a gap.", "check_against_measurements": {"summary": "Barriers for holes were compared with 18 photoemission values from three groups, mostly of simple oxides on GaN. A change of insulator within one group's values was 0.63 eV off, against 1.03 eV for predicting no change, but among the metal oxides alone it was hardly better than predicting no change. Barriers for electrons failed the same check (1.6 eV off, no better than no change), and oxynitrides, the interface's own dipole and the other properties are unchecked.", "properties": {"barrier for holes": {"bar": "missed, with an error in a change of 0.63 eV, where 0.5 was allowed and predicting no change gives 1.03", "least_change_taken_as_resolved": "0.65 eV"}}, "failed": {"barrier for electrons": "an error in a change of 1.63 eV, against a bar of 0.50 and 1.60 for predicting no change"}}, "known_limit": "Against 12 measured cases on GaN and SiC, ten of this method's conduction edges were within about 0.8 eV, as often high as low. MgO's was about 3 eV too low, and that of an oxide of Al and Ti 1.5 eV too high. So a change in the barrier for electrons between insulators was no better than predicting none.", "caveats": ["By our own rule, a cell is partly crystallised if its cations' strongest Bragg peak is over half a perfect crystal's. Glassy ones have 0.15 to 0.4 of it, and some lie between.", "The hybrid's gaps of these glasses can miss those of real films by about 2 eV either way. Silica's is 9.9 eV against a measured 8.9 (Afanas'ev and Stesmans, 2000), and MgO's barriers on GaN are 2.3 eV for holes and 0.1 for electrons, against a measured 1.2 and 2.8 (Supardan and colleagues, 2019)."], "quench_ps": 14.4, "partly_crystallised": false, "strongest_bragg_peak_of_the_cations": 0.192, "barriers_ev": {"electrons": 1.062, "holes": 2.38}, "r2scan_gap_at_one_k_point_ev": 2.581, "largest_force_left_ev_angstrom": 0.152, "structure_from_learned_potential": {"lattice_angstrom": [[9.228, 5.328, 0.0], [-9.228, 5.328, 0.0], [0.0, 0.0, 44.403]], "sites_fractional": [["Si", 0.0036, 0.5006, 0.6182], ["Si", 0.1682, 0.836, 0.6187], ["Si", 0.0076, 0.0075, 0.6149], ["Si", 0.1696, 0.3362, 0.6154], ["Si", 0.3364, 0.6741, 0.6181], ["Si", 0.3358, 0.1723, 0.6172], ["Si", 0.5034, 0.5015, 0.6172], ["Si", 0.6726, 0.84, 0.6175], ["Si", 0.5015, 0.0043, 0.6193], ["Si", 0.6684, 0.3384, 0.6166], ["Si", 0.8392, 0.677, 0.6164], ["Si", 0.8353, 0.1688, 0.6172], ["C", 0.1679, 0.6689, 0.6038], ["C", 0.3354, 0.0037, 0.6044], ["C", 0.1721, 0.1718, 0.6016], ["C", 0.3374, 0.5058, 0.6038], ["C", 0.5042, 0.8394, 0.604], ["C", 0.5022, 0.3361, 0.6024], ["C", 0.6684, 0.6704, 0.6036], ["C", 0.8377, 0.0047, 0.6026], ["C", 0.6686, 0.1702, 0.604], ["C", 0.8372, 0.5056, 0.6042], ["C", 0.005, 0.8389, 0.6022], ["C", 0.001, 0.3348, 0.603], ["Si", 0.1667, 0.667, 0.561], ["Si", 0.3336, 0.0004, 0.5612], ["Si", 0.1677, 0.1672, 0.5597], ["Si", 0.3343, 0.5014, 0.5607], ["Si", 0.5005, 0.8346, 0.5611], ["Si", 0.5001, 0.3335, 0.5602], ["Si", 0.6666, 0.6672, 0.5606], ["Si", 0.8337, 0.0008, 0.5602], ["Si", 0.6665, 0.1667, 0.5609], ["Si", 0.8342, 0.5011, 0.5608], ["Si", 0.0012, 0.8341, 0.5601], ["Si", 0.9998, 0.3334, 0.5604], ["C", 0.1667, 0.5, 0.5464], ["C", 0.3333, 0.8333, 0.5464], ["C", 0.1667, 1.0, 0.5464], ["C", 0.3333, 0.3333, 0.5464], ["C", 0.5, 0.6667, 0.5464], ["C", 0.5, 0.1667, 0.5464], ["C", 0.6667, 0.5, 0.5464], ["C", 0.8333, 0.8333, 0.5464], ["C", 0.6667, 1.0, 0.5464], ["C", 0.8333, 0.3333, 0.5464], ["C", 0.0, 0.6667, 0.5464], ["C", 0.0, 0.1667, 0.5464], ["Si", 0.1667, 0.5, 0.5038], ["Si", 0.3333, 0.8333, 0.5038], ["Si", 0.1667, 1.0, 0.5038], ["Si", 0.3333, 0.3333, 0.5038], ["Si", 0.5, 0.6667, 0.5038], ["Si", 0.5, 0.1667, 0.5038], ["Si", 0.6667, 0.5, 0.5038], ["Si", 0.8333, 0.8333, 0.5038], ["Si", 0.6667, 1.0, 0.5038], ["Si", 0.8333, 0.3333, 0.5038], ["Si", 0.0, 0.6667, 0.5038], ["Si", 0.0, 0.1667, 0.5038], ["C", 0.1667, 0.6667, 0.4896], ["C", 0.3333, 0.0, 0.4896], ["C", 0.1667, 0.1667, 0.4896], ["C", 0.3333, 0.5, 0.4896], ["C", 0.5, 0.8333, 0.4896], ["C", 0.5, 0.3333, 0.4896], ["C", 0.6667, 0.6667, 0.4896], ["C", 0.8333, 0.0, 0.4896], ["C", 0.6667, 0.1667, 0.4896], ["C", 0.8333, 0.5, 0.4896], ["C", 0.0, 0.8333, 0.4896], ["C", 0.0, 0.3333, 0.4896], ["Si", 0.1667, 0.6667, 0.447], ["Si", 0.3333, 0.0, 0.447], ["Si", 0.1667, 0.1667, 0.447], ["Si", 0.3333, 0.5, 0.447], ["Si", 0.5, 0.8333, 0.447], ["Si", 0.5, 0.3333, 0.447], ["Si", 0.6667, 0.6667, 0.447], ["Si", 0.8333, 0.0, 0.447], ["Si", 0.6667, 0.1667, 0.447], ["Si", 0.8333, 0.5, 0.447], ["Si", 0.0, 0.8333, 0.447], ["Si", 0.0, 0.3333, 0.447], ["C", 1.0, 0.5, 0.433], ["C", 0.1667, 0.8333, 0.433], ["C", 0.0, 0.0, 0.433], ["C", 0.1667, 0.3333, 0.433], ["C", 0.3333, 0.6667, 0.433], ["C", 0.3333, 0.1667, 0.433], ["C", 0.5, 0.5, 0.433], ["C", 0.6667, 0.8333, 0.433], ["C", 0.5, 1.0, 0.433], ["C", 0.6667, 0.3333, 0.433], ["C", 0.8333, 0.6667, 0.433], ["C", 0.8333, 0.1667, 0.433], ["Si", 1.0, 0.5, 0.3904], ["Si", 0.1667, 0.8333, 0.3904], ["Si", 0.0, 0.0, 0.3904], ["Si", 0.1667, 0.3333, 0.3904], ["Si", 0.3333, 0.6667, 0.3904], ["Si", 0.3333, 0.1667, 0.3904], ["Si", 0.5, 0.5, 0.3904], ["Si", 0.6667, 0.8333, 0.3904], ["Si", 0.5, 1.0, 0.3904], ["Si", 0.6667, 0.3333, 0.3904], ["Si", 0.8333, 0.6667, 0.3904], ["Si", 0.8333, 0.1667, 0.3904], ["C", 0.1667, 0.6667, 0.3762], ["C", 0.3333, 0.0, 0.3762], ["C", 0.1667, 0.1667, 0.3762], ["C", 0.3333, 0.5, 0.3762], ["C", 0.5, 0.8333, 0.3762], ["C", 0.5, 0.3333, 0.3762], ["C", 0.6667, 0.6667, 0.3762], ["C", 0.8333, 0.0, 0.3762], ["C", 0.6667, 0.1667, 0.3762], ["C", 0.8333, 0.5, 0.3762], ["C", 0.0, 0.8333, 0.3762], ["C", 0.0, 0.3333, 0.3762], ["H", 0.1667, 0.6667, 0.3521], ["H", 0.3333, 0.0, 0.3521], ["H", 0.1667, 0.1667, 0.3521], ["H", 0.3333, 0.5, 0.3521], ["H", 0.5, 0.8333, 0.3521], ["H", 0.5, 0.3333, 0.3521], ["H", 0.6667, 0.6667, 0.3521], ["H", 0.8333, 0.0, 0.3521], ["H", 0.6667, 0.1667, 0.3521], ["H", 0.8333, 0.5, 0.3521], ["H", 0.0, 0.8333, 0.3521], ["H", 0.0, 0.3333, 0.3521], ["Si", 0.0, 0.4977, 0.9983], ["Si", 0.1629, 0.8353, 0.9996], ["Si", 0.9965, 0.9988, 0.0017], ["Si", 0.1644, 0.3315, 0.0002], ["Si", 0.3381, 0.667, 0.0014], ["Si", 0.3316, 0.1684, 0.9986], ["Si", 0.5031, 0.5011, 0.9982], ["Si", 0.6667, 0.8341, 0.0006], ["Si", 0.4981, 0.9932, 0.9993], ["Si", 0.6605, 0.3259, 0.9978], ["Si", 0.8362, 0.6723, 0.999], ["Si", 0.8326, 0.1637, 0.001], ["C", 0.1664, 0.6666, 0.0127], ["C", 0.3334, 0.0004, 0.0128], ["C", 0.1652, 0.1656, 0.0141], ["C", 0.334, 0.4978, 0.0139], ["C", 0.5017, 0.8329, 0.0154], ["C", 0.4996, 0.333, 0.0133], ["C", 0.6682, 0.6678, 0.0132], ["C", 0.8314, 0.9987, 0.0156], ["C", 0.6641, 0.1631, 0.0133], ["C", 0.8314, 0.4989, 0.0114], ["C", 0.9994, 0.8337, 0.0152], ["C", 0.9984, 0.3332, 0.0141], ["Si", 0.1662, 0.6665, 0.0562], ["Si", 0.3335, 0.0003, 0.0561], ["Si", 0.1668, 0.1666, 0.0567], ["Si", 0.3337, 0.4993, 0.0565], ["Si", 0.5007, 0.8337, 0.0573], ["Si", 0.5, 0.3334, 0.056], ["Si", 0.6669, 0.6667, 0.0563], ["Si", 0.8327, 0.9996, 0.0574], ["Si", 0.6658, 0.1661, 0.0563], ["Si", 0.8327, 0.4997, 0.0556], ["Si", 0.9998, 0.8332, 0.0571], ["Si", 0.9998, 0.3337, 0.0567], ["C", 0.1667, 0.5, 0.0708], ["C", 0.3333, 0.8333, 0.0708], ["C", 0.1667, 1.0, 0.0708], ["C", 0.3333, 0.3333, 0.0708], ["C", 0.5, 0.6667, 0.0708], ["C", 0.5, 0.1667, 0.0708], ["C", 0.6667, 0.5, 0.0708], ["C", 0.8333, 0.8333, 0.0708], ["C", 0.6667, 1.0, 0.0708], ["C", 0.8333, 0.3333, 0.0708], ["C", 0.0, 0.6667, 0.0708], ["C", 0.0, 0.1667, 0.0708], ["Si", 0.1667, 0.5, 0.1134], ["Si", 0.3333, 0.8333, 0.1134], ["Si", 0.1667, 1.0, 0.1134], ["Si", 0.3333, 0.3333, 0.1134], ["Si", 0.5, 0.6667, 0.1134], ["Si", 0.5, 0.1667, 0.1134], ["Si", 0.6667, 0.5, 0.1134], ["Si", 0.8333, 0.8333, 0.1134], ["Si", 0.6667, 1.0, 0.1134], ["Si", 0.8333, 0.3333, 0.1134], ["Si", 0.0, 0.6667, 0.1134], ["Si", 0.0, 0.1667, 0.1134], ["C", 0.1667, 0.6667, 0.1276], ["C", 0.3333, 0.0, 0.1276], ["C", 0.1667, 0.1667, 0.1276], ["C", 0.3333, 0.5, 0.1276], ["C", 0.5, 0.8333, 0.1276], ["C", 0.5, 0.3333, 0.1276], ["C", 0.6667, 0.6667, 0.1276], ["C", 0.8333, 0.0, 0.1276], ["C", 0.6667, 0.1667, 0.1276], ["C", 0.8333, 0.5, 0.1276], ["C", 0.0, 0.8333, 0.1276], ["C", 0.0, 0.3333, 0.1276], ["Si", 0.1667, 0.6667, 0.1701], ["Si", 0.3333, 0.0, 0.1701], ["Si", 0.1667, 0.1667, 0.1701], ["Si", 0.3333, 0.5, 0.1701], ["Si", 0.5, 0.8333, 0.1701], ["Si", 0.5, 0.3333, 0.1701], ["Si", 0.6667, 0.6667, 0.1701], ["Si", 0.8333, 0.0, 0.1701], ["Si", 0.6667, 0.1667, 0.1701], ["Si", 0.8333, 0.5, 0.1701], ["Si", 0.0, 0.8333, 0.1701], ["Si", 0.0, 0.3333, 0.1701], ["C", 1.0, 0.5, 0.1842], ["C", 0.1667, 0.8333, 0.1842], ["C", 0.0, 0.0, 0.1842], ["C", 0.1667, 0.3333, 0.1842], ["C", 0.3333, 0.6667, 0.1842], ["C", 0.3333, 0.1667, 0.1842], ["C", 0.5, 0.5, 0.1842], ["C", 0.6667, 0.8333, 0.1842], ["C", 0.5, 1.0, 0.1842], ["C", 0.6667, 0.3333, 0.1842], ["C", 0.8333, 0.6667, 0.1842], ["C", 0.8333, 0.1667, 0.1842], ["Si", 1.0, 0.5, 0.2268], ["Si", 0.1667, 0.8333, 0.2268], ["Si", 0.0, 0.0, 0.2268], ["Si", 0.1667, 0.3333, 0.2268], ["Si", 0.3333, 0.6667, 0.2268], ["Si", 0.3333, 0.1667, 0.2268], ["Si", 0.5, 0.5, 0.2268], ["Si", 0.6667, 0.8333, 0.2268], ["Si", 0.5, 1.0, 0.2268], ["Si", 0.6667, 0.3333, 0.2268], ["Si", 0.8333, 0.6667, 0.2268], ["Si", 0.8333, 0.1667, 0.2268], ["C", 0.1667, 0.6667, 0.241], ["C", 0.3333, 0.0, 0.241], ["C", 0.1667, 0.1667, 0.241], ["C", 0.3333, 0.5, 0.241], ["C", 0.5, 0.8333, 0.241], ["C", 0.5, 0.3333, 0.241], ["C", 0.6667, 0.6667, 0.241], ["C", 0.8333, 0.0, 0.241], ["C", 0.6667, 0.1667, 0.241], ["C", 0.8333, 0.5, 0.241], ["C", 0.0, 0.8333, 0.241], ["C", 0.0, 0.3333, 0.241], ["H", 0.1667, 0.6667, 0.2651], ["H", 0.3333, 0.0, 0.2651], ["H", 0.1667, 0.1667, 0.2651], ["H", 0.3333, 0.5, 0.2651], ["H", 0.5, 0.8333, 0.2651], ["H", 0.5, 0.3333, 0.2651], ["H", 0.6667, 0.6667, 0.2651], ["H", 0.8333, 0.0, 0.2651], ["H", 0.6667, 0.1667, 0.2651], ["H", 0.8333, 0.5, 0.2651], ["H", 0.0, 0.8333, 0.2651], ["H", 0.0, 0.3333, 0.2651], ["O", 0.4854, 0.5098, 0.7297], ["Y", 0.0394, 0.338, 0.6901], ["Y", 0.8095, 0.4999, 0.9345], ["Y", 0.8592, 0.7738, 0.8241], ["Be", 0.9227, 0.8639, 0.6681], ["O", 0.501, 0.009, 0.6566], ["O", 0.2533, 0.2546, 0.7724], ["O", 0.2644, 0.8923, 0.9043], ["Y", 0.695, 0.7584, 0.9061], ["O", 0.4282, 0.082, 0.7748], ["O", 0.1664, 0.3198, 0.652], ["Be", 0.6034, 0.471, 0.722], ["O", 0.1062, 0.2071, 0.9007], ["O", 0.2176, 0.5002, 0.9108], ["Y", 0.0119, 0.8316, 0.7407], ["Be", 0.1711, 0.1777, 0.667], ["Be", 0.3776, 0.6293, 0.8955], ["O", 0.3079, 0.7844, 0.7515], ["O", 0.8396, 0.1458, 0.9644], ["Y", 0.1822, 0.3868, 0.8646], ["O", 0.6709, 0.4275, 0.7795], ["O", 0.6679, 0.8511, 0.9625], ["O", 0.9064, 0.9685, 0.7523], ["O", 0.4766, 0.7798, 0.9139], ["O", 0.0712, 0.6777, 0.7162], ["Be", 0.7277, 0.9682, 0.8394], ["O", 0.3487, 0.6244, 0.7932], ["O", 0.3633, 0.686, 0.9652], ["O", 0.7298, 0.5662, 0.897], ["O", 0.2449, 0.9797, 0.7277], ["O", 0.6532, 0.6721, 0.7918], ["Y", 0.5176, 0.7019, 0.7579], ["O", 0.2169, 0.5374, 0.7104], ["Be", 0.865, 0.9667, 0.719], ["O", 0.6514, 0.9488, 0.7627], ["O", 0.5173, 0.7873, 0.7128], ["O", 0.0166, 0.6478, 0.9078], ["O", 0.8443, 0.0084, 0.9166], ["Y", 0.4149, 0.9032, 0.8682], ["Y", 0.8709, 0.4498, 0.7598], ["Be", 0.506, 0.8245, 0.9493], ["O", 0.0492, 0.2269, 0.8243], ["Y", 0.8887, 0.5658, 0.6861], ["Be", 0.7317, 0.5947, 0.7764], ["Be", 0.8269, 0.9963, 0.9517], ["O", 0.8556, 0.3569, 0.7121], ["Y", 0.4256, 0.5921, 0.6879], ["O", 0.8454, 0.338, 0.8969], ["O", 0.9705, 0.9796, 0.965], ["Y", 0.3162, 0.8436, 0.69], ["O", 0.1087, 0.5357, 0.7653], ["O", 0.5803, 0.098, 0.891], ["Y", 0.1785, 0.3877, 0.791], ["Y", 0.4939, 0.6642, 0.8341], ["O", 0.6948, 0.8568, 0.6542], ["O", 0.3302, 0.1769, 0.9618], ["O", 0.7825, 0.1455, 0.8479], ["Be", 0.7586, 0.001, 0.6708], ["O", 0.5058, 0.4852, 0.6546], ["O", 0.3105, 0.9822, 0.8373], ["O", 0.7674, 0.0293, 0.7054], ["Y", 0.3157, 0.213, 0.7294], ["Be", 0.0033, 0.8577, 0.949], ["Y", 0.3381, 0.1672, 0.8086], ["Be", 0.0843, 0.8183, 0.8962], ["Y", 0.9322, 0.5396, 0.865], ["O", 0.7183, 0.8188, 0.8573], ["O", 0.9096, 0.8694, 0.7015], ["O", 0.3263, 0.6594, 0.8627], ["O", 0.6533, 0.3421, 0.6538], ["O", 0.4919, 0.968, 0.9621], ["O", 0.8546, 0.6949, 0.9616], ["Y", 0.446, 0.1047, 0.9288], ["Be", 0.9145, 0.2707, 0.8266], ["O", 0.9966, 0.4816, 0.655], ["O", 0.1513, 0.2069, 0.7009], ["O", 0.0363, 0.7859, 0.8578], ["O", 0.1674, 0.8331, 0.6552], ["O", 0.8252, 0.1564, 0.655], ["Y", 0.5475, 0.4091, 0.8688], ["Be", 0.7349, 0.1883, 0.8792], ["O", 0.5111, 0.5071, 0.9616], ["O", 0.4264, 0.2661, 0.903], ["O", 0.8443, 0.2766, 0.7927], ["O", 0.3571, 0.4034, 0.8328], ["Be", 0.7996, 0.9698, 0.7747], ["O", 0.0087, 0.8955, 0.9132], ["Y", 0.6499, 0.1877, 0.6904], ["O", 0.9049, 0.6859, 0.7799], ["Be", 0.1679, 0.622, 0.7327], ["O", 0.8333, 0.9765, 0.8094], ["O", 0.4715, 0.5539, 0.8873], ["O", 0.5591, 0.2633, 0.8281], ["Be", 0.5007, 0.3372, 0.6672], ["O", 0.5301, 0.3212, 0.7027], ["Be", 0.001, 0.0394, 0.9088], ["Y", 0.9871, 0.2929, 0.9293], ["Y", 0.3356, 0.365, 0.9321], ["O", 0.0274, 0.4337, 0.8398], ["O", 0.3415, 0.6861, 0.6547], ["Be", 0.6682, 0.4066, 0.8134], ["O", 0.8563, 0.7062, 0.6532], ["O", 0.0233, 0.017, 0.6522], ["O", 0.5069, 0.0195, 0.7208], ["O", 0.1415, 0.8371, 0.9628], ["Be", 0.252, 0.672, 0.7764], ["Be", 0.9978, 0.0715, 0.8171], ["Be", 0.3743, 0.9703, 0.7473], ["O", 0.0845, 0.9927, 0.8198], ["Be", 0.6108, 0.9493, 0.7262], ["O", 0.56, 0.9044, 0.829], ["Be", 0.1504, 0.9191, 0.8406], ["Y", 0.6165, 0.0992, 0.8008], ["O", 0.1569, 0.3262, 0.9636], ["Y", 0.2065, 0.6952, 0.9335], ["O", 0.652, 0.3093, 0.9609], ["O", 0.7666, 0.5644, 0.7268], ["O", 0.3356, 0.1967, 0.6547], ["O", 0.7553, 0.5321, 0.8359], ["O", 0.0021, 0.4926, 0.9606]]}, "structure_after_r2scan": {"lattice_angstrom": [[9.228, 5.328, 0.0], [-9.228, 5.328, 0.0], [0.0, 0.0, 44.403]], "sites_fractional": [["Si", 0.9968, 0.4996, 0.6193], ["Si", 0.1633, 0.8361, 0.619], ["Si", 0.0047, 0.0055, 0.6154], ["Si", 0.1675, 0.3363, 0.6157], ["Si", 0.3343, 0.6736, 0.6176], ["Si", 0.3328, 0.1714, 0.6174], ["Si", 0.5023, 0.5004, 0.6172], ["Si", 0.6684, 0.8371, 0.6174], ["Si", 0.4978, 0.0016, 0.6188], ["Si", 0.6659, 0.3366, 0.6164], ["Si", 0.8372, 0.6741, 0.6169], ["Si", 0.8321, 0.1659, 0.6178], ["C", 0.164, 0.6684, 0.6047], ["C", 0.3317, 0.0022, 0.6046], ["C", 0.1691, 0.1712, 0.6018], ["C", 0.3357, 0.505, 0.6039], ["C", 0.5012, 0.8378, 0.6033], ["C", 0.4996, 0.3343, 0.6024], ["C", 0.667, 0.6687, 0.6037], ["C", 0.8355, 0.0031, 0.6029], ["C", 0.6664, 0.1683, 0.6042], ["C", 0.8335, 0.5034, 0.6038], ["C", 0.002, 0.8378, 0.6022], ["C", 0.9983, 0.3345, 0.6039], ["Si", 0.1657, 0.6669, 0.5613], ["Si", 0.3328, 0.0001, 0.5612], ["Si", 0.1673, 0.1672, 0.5599], ["Si", 0.3342, 0.5012, 0.5608], ["Si", 0.5002, 0.8343, 0.5608], ["Si", 0.4996, 0.3332, 0.5602], ["Si", 0.6665, 0.6668, 0.5608], ["Si", 0.8337, 0.0006, 0.5604], ["Si", 0.6664, 0.1664, 0.5609], ["Si", 0.8336, 0.5007, 0.5609], ["Si", 0.0006, 0.8339, 0.5602], ["Si", 0.9992, 0.3334, 0.5608], ["C", 0.1667, 0.5, 0.5464], ["C", 0.3333, 0.8333, 0.5464], ["C", 0.1667, 1.0, 0.5464], ["C", 0.3333, 0.3333, 0.5464], ["C", 0.5, 0.6667, 0.5464], ["C", 0.5, 0.1667, 0.5464], ["C", 0.6667, 0.5, 0.5464], ["C", 0.8333, 0.8333, 0.5464], ["C", 0.6667, 1.0, 0.5464], ["C", 0.8333, 0.3333, 0.5464], ["C", 0.0, 0.6667, 0.5464], ["C", 0.0, 0.1667, 0.5464], ["Si", 0.1667, 0.5, 0.5038], ["Si", 0.3333, 0.8333, 0.5038], ["Si", 0.1667, 1.0, 0.5038], ["Si", 0.3333, 0.3333, 0.5038], ["Si", 0.5, 0.6667, 0.5038], ["Si", 0.5, 0.1667, 0.5038], ["Si", 0.6667, 0.5, 0.5038], ["Si", 0.8333, 0.8333, 0.5038], ["Si", 0.6667, 1.0, 0.5038], ["Si", 0.8333, 0.3333, 0.5038], ["Si", 0.0, 0.6667, 0.5038], ["Si", 0.0, 0.1667, 0.5038], ["C", 0.1667, 0.6667, 0.4896], ["C", 0.3333, 0.0, 0.4896], ["C", 0.1667, 0.1667, 0.4896], ["C", 0.3333, 0.5, 0.4896], ["C", 0.5, 0.8333, 0.4896], ["C", 0.5, 0.3333, 0.4896], ["C", 0.6667, 0.6667, 0.4896], ["C", 0.8333, 0.0, 0.4896], ["C", 0.6667, 0.1667, 0.4896], ["C", 0.8333, 0.5, 0.4896], ["C", 0.0, 0.8333, 0.4896], ["C", 0.0, 0.3333, 0.4896], ["Si", 0.1667, 0.6667, 0.447], ["Si", 0.3333, 0.0, 0.447], ["Si", 0.1667, 0.1667, 0.447], ["Si", 0.3333, 0.5, 0.447], ["Si", 0.5, 0.8333, 0.447], ["Si", 0.5, 0.3333, 0.447], ["Si", 0.6667, 0.6667, 0.447], ["Si", 0.8333, 0.0, 0.447], ["Si", 0.6667, 0.1667, 0.447], ["Si", 0.8333, 0.5, 0.447], ["Si", 0.0, 0.8333, 0.447], ["Si", 0.0, 0.3333, 0.447], ["C", 1.0, 0.5, 0.433], ["C", 0.1667, 0.8333, 0.433], ["C", 0.0, 0.0, 0.433], ["C", 0.1667, 0.3333, 0.433], ["C", 0.3333, 0.6667, 0.433], ["C", 0.3333, 0.1667, 0.433], ["C", 0.5, 0.5, 0.433], ["C", 0.6667, 0.8333, 0.433], ["C", 0.5, 1.0, 0.433], ["C", 0.6667, 0.3333, 0.433], ["C", 0.8333, 0.6667, 0.433], ["C", 0.8333, 0.1667, 0.433], ["Si", 1.0, 0.5, 0.3904], ["Si", 0.1667, 0.8333, 0.3904], ["Si", 0.0, 0.0, 0.3904], ["Si", 0.1667, 0.3333, 0.3904], ["Si", 0.3333, 0.6667, 0.3904], ["Si", 0.3333, 0.1667, 0.3904], ["Si", 0.5, 0.5, 0.3904], ["Si", 0.6667, 0.8333, 0.3904], ["Si", 0.5, 1.0, 0.3904], ["Si", 0.6667, 0.3333, 0.3904], ["Si", 0.8333, 0.6667, 0.3904], ["Si", 0.8333, 0.1667, 0.3904], ["C", 0.1667, 0.6667, 0.3762], ["C", 0.3333, 0.0, 0.3762], ["C", 0.1667, 0.1667, 0.3762], ["C", 0.3333, 0.5, 0.3762], ["C", 0.5, 0.8333, 0.3762], ["C", 0.5, 0.3333, 0.3762], ["C", 0.6667, 0.6667, 0.3762], ["C", 0.8333, 0.0, 0.3762], ["C", 0.6667, 0.1667, 0.3762], ["C", 0.8333, 0.5, 0.3762], ["C", 0.0, 0.8333, 0.3762], ["C", 0.0, 0.3333, 0.3762], ["H", 0.1667, 0.6667, 0.3521], ["H", 0.3333, 0.0, 0.3521], ["H", 0.1667, 0.1667, 0.3521], ["H", 0.3333, 0.5, 0.3521], ["H", 0.5, 0.8333, 0.3521], ["H", 0.5, 0.3333, 0.3521], ["H", 0.6667, 0.6667, 0.3521], ["H", 0.8333, 0.0, 0.3521], ["H", 0.6667, 0.1667, 0.3521], ["H", 0.8333, 0.5, 0.3521], ["H", 0.0, 0.8333, 0.3521], ["H", 0.0, 0.3333, 0.3521], ["Si", 0.9998, 0.4947, 0.9985], ["Si", 0.1624, 0.8323, 0.9996], ["Si", 0.9962, 0.9957, 0.0014], ["Si", 0.1651, 0.3294, 0.0002], ["Si", 0.3377, 0.6642, 0.0015], ["Si", 0.3318, 0.1653, 0.9986], ["Si", 0.5019, 0.4982, 0.9986], ["Si", 0.6658, 0.8309, 0.0008], ["Si", 0.4975, 0.9903, 0.9993], ["Si", 0.6601, 0.3232, 0.998], ["Si", 0.8351, 0.6687, 0.999], ["Si", 0.8324, 0.1605, 0.0007], ["C", 0.1662, 0.6643, 0.0127], ["C", 0.3329, 0.9976, 0.0127], ["C", 0.165, 0.1629, 0.0139], ["C", 0.3335, 0.4957, 0.0141], ["C", 0.5011, 0.8305, 0.0155], ["C", 0.4992, 0.3305, 0.0134], ["C", 0.6675, 0.6652, 0.0133], ["C", 0.8312, 0.9961, 0.0154], ["C", 0.6642, 0.1605, 0.0131], ["C", 0.8311, 0.4963, 0.0115], ["C", 0.9988, 0.831, 0.0151], ["C", 0.9982, 0.3302, 0.0139], ["Si", 0.1662, 0.6661, 0.0561], ["Si", 0.3334, 0.9998, 0.056], ["Si", 0.1666, 0.166, 0.0565], ["Si", 0.3335, 0.4989, 0.0565], ["Si", 0.5006, 0.8333, 0.0572], ["Si", 0.4998, 0.3328, 0.056], ["Si", 0.6668, 0.6663, 0.0563], ["Si", 0.8327, 0.9991, 0.0572], ["Si", 0.6658, 0.1654, 0.0561], ["Si", 0.8326, 0.4992, 0.0556], ["Si", 0.9997, 0.8328, 0.057], ["Si", 0.9996, 0.333, 0.0565], ["C", 0.1667, 0.5, 0.0708], ["C", 0.3333, 0.8333, 0.0708], ["C", 0.1667, 1.0, 0.0708], ["C", 0.3333, 0.3333, 0.0708], ["C", 0.5, 0.6667, 0.0708], ["C", 0.5, 0.1667, 0.0708], ["C", 0.6667, 0.5, 0.0708], ["C", 0.8333, 0.8333, 0.0708], ["C", 0.6667, 1.0, 0.0708], ["C", 0.8333, 0.3333, 0.0708], ["C", 0.0, 0.6667, 0.0708], ["C", 0.0, 0.1667, 0.0708], ["Si", 0.1667, 0.5, 0.1134], ["Si", 0.3333, 0.8333, 0.1134], ["Si", 0.1667, 1.0, 0.1134], ["Si", 0.3333, 0.3333, 0.1134], ["Si", 0.5, 0.6667, 0.1134], ["Si", 0.5, 0.1667, 0.1134], ["Si", 0.6667, 0.5, 0.1134], ["Si", 0.8333, 0.8333, 0.1134], ["Si", 0.6667, 1.0, 0.1134], ["Si", 0.8333, 0.3333, 0.1134], ["Si", 0.0, 0.6667, 0.1134], ["Si", 0.0, 0.1667, 0.1134], ["C", 0.1667, 0.6667, 0.1276], ["C", 0.3333, 0.0, 0.1276], ["C", 0.1667, 0.1667, 0.1276], ["C", 0.3333, 0.5, 0.1276], ["C", 0.5, 0.8333, 0.1276], ["C", 0.5, 0.3333, 0.1276], ["C", 0.6667, 0.6667, 0.1276], ["C", 0.8333, 0.0, 0.1276], ["C", 0.6667, 0.1667, 0.1276], ["C", 0.8333, 0.5, 0.1276], ["C", 0.0, 0.8333, 0.1276], ["C", 0.0, 0.3333, 0.1276], ["Si", 0.1667, 0.6667, 0.1701], ["Si", 0.3333, 0.0, 0.1701], ["Si", 0.1667, 0.1667, 0.1701], ["Si", 0.3333, 0.5, 0.1701], ["Si", 0.5, 0.8333, 0.1701], ["Si", 0.5, 0.3333, 0.1701], ["Si", 0.6667, 0.6667, 0.1701], ["Si", 0.8333, 0.0, 0.1701], ["Si", 0.6667, 0.1667, 0.1701], ["Si", 0.8333, 0.5, 0.1701], ["Si", 0.0, 0.8333, 0.1701], ["Si", 0.0, 0.3333, 0.1701], ["C", 1.0, 0.5, 0.1842], ["C", 0.1667, 0.8333, 0.1842], ["C", 0.0, 0.0, 0.1842], ["C", 0.1667, 0.3333, 0.1842], ["C", 0.3333, 0.6667, 0.1842], ["C", 0.3333, 0.1667, 0.1842], ["C", 0.5, 0.5, 0.1842], ["C", 0.6667, 0.8333, 0.1842], ["C", 0.5, 1.0, 0.1842], ["C", 0.6667, 0.3333, 0.1842], ["C", 0.8333, 0.6667, 0.1842], ["C", 0.8333, 0.1667, 0.1842], ["Si", 1.0, 0.5, 0.2268], ["Si", 0.1667, 0.8333, 0.2268], ["Si", 0.0, 0.0, 0.2268], ["Si", 0.1667, 0.3333, 0.2268], ["Si", 0.3333, 0.6667, 0.2268], ["Si", 0.3333, 0.1667, 0.2268], ["Si", 0.5, 0.5, 0.2268], ["Si", 0.6667, 0.8333, 0.2268], ["Si", 0.5, 1.0, 0.2268], ["Si", 0.6667, 0.3333, 0.2268], ["Si", 0.8333, 0.6667, 0.2268], ["Si", 0.8333, 0.1667, 0.2268], ["C", 0.1667, 0.6667, 0.241], ["C", 0.3333, 0.0, 0.241], ["C", 0.1667, 0.1667, 0.241], ["C", 0.3333, 0.5, 0.241], ["C", 0.5, 0.8333, 0.241], ["C", 0.5, 0.3333, 0.241], ["C", 0.6667, 0.6667, 0.241], ["C", 0.8333, 0.0, 0.241], ["C", 0.6667, 0.1667, 0.241], ["C", 0.8333, 0.5, 0.241], ["C", 0.0, 0.8333, 0.241], ["C", 0.0, 0.3333, 0.241], ["H", 0.1667, 0.6667, 0.2651], ["H", 0.3333, 0.0, 0.2651], ["H", 0.1667, 0.1667, 0.2651], ["H", 0.3333, 0.5, 0.2651], ["H", 0.5, 0.8333, 0.2651], ["H", 0.5, 0.3333, 0.2651], ["H", 0.6667, 0.6667, 0.2651], ["H", 0.8333, 0.0, 0.2651], ["H", 0.6667, 0.1667, 0.2651], ["H", 0.8333, 0.5, 0.2651], ["H", 0.0, 0.8333, 0.2651], ["H", 0.0, 0.3333, 0.2651], ["O", 0.4408, 0.4665, 0.7284], ["Y", 0.0252, 0.3344, 0.6889], ["Y", 0.8113, 0.493, 0.9346], ["Y", 0.8604, 0.7495, 0.8225], ["Be", 0.9993, 0.8599, 0.6678], ["O", 0.4911, 0.0035, 0.6561], ["O", 0.2527, 0.2259, 0.772], ["O", 0.265, 0.8814, 0.9038], ["Y", 0.6943, 0.7463, 0.9058], ["O", 0.4352, 0.0544, 0.7748], ["O", 0.1666, 0.3229, 0.6525], ["Be", 0.5755, 0.451, 0.723], ["O", 0.1055, 0.196, 0.9014], ["O", 0.2165, 0.4928, 0.91], ["Y", 0.0434, 0.8275, 0.7448], ["Be", 0.1641, 0.1765, 0.6665], ["Be", 0.3776, 0.6187, 0.895], ["O", 0.2904, 0.771, 0.7483], ["O", 0.8403, 0.141, 0.964], ["Y", 0.1887, 0.3724, 0.865], ["O", 0.6831, 0.4047, 0.779], ["O", 0.6664, 0.8465, 0.9627], ["O", 0.9117, 0.9392, 0.7516], ["O", 0.4773, 0.7701, 0.9136], ["O", 0.0338, 0.6394, 0.7215], ["Be", 0.7358, 0.9536, 0.8396], ["O", 0.3754, 0.6226, 0.7888], ["O", 0.3637, 0.6812, 0.9653], ["O", 0.7277, 0.5555, 0.8972], ["O", 0.2649, 0.9778, 0.7245], ["O", 0.665, 0.6474, 0.7916], ["Y", 0.5482, 0.6772, 0.7552], ["O", 0.2034, 0.5396, 0.706], ["Be", 0.8881, 0.9432, 0.717], ["O", 0.66, 0.9277, 0.7616], ["O", 0.5215, 0.7638, 0.7126], ["O", 0.0171, 0.6376, 0.9076], ["O", 0.8409, 0.9944, 0.9162], ["Y", 0.4201, 0.8932, 0.8685], ["Y", 0.8884, 0.4335, 0.7622], ["Be", 0.5063, 0.8176, 0.9494], ["O", 0.0604, 0.2091, 0.824], ["Y", 0.8586, 0.5575, 0.6902], ["Be", 0.7416, 0.5727, 0.7711], ["Be", 0.8242, 0.9886, 0.9514], ["O", 0.8402, 0.3441, 0.7129], ["Y", 0.4062, 0.574, 0.6864], ["O", 0.8469, 0.3272, 0.8967], ["O", 0.9691, 0.9731, 0.9646], ["Y", 0.3226, 0.84, 0.6891], ["O", 0.1267, 0.5155, 0.7643], ["O", 0.584, 0.0888, 0.8912], ["Y", 0.2018, 0.3767, 0.7916], ["Y", 0.4989, 0.6568, 0.8326], ["O", 0.6801, 0.8496, 0.6537], ["O", 0.3323, 0.1715, 0.9618], ["O", 0.7942, 0.1287, 0.8492], ["Be", 0.7697, 0.989, 0.6707], ["O", 0.505, 0.4819, 0.6546], ["O", 0.311, 0.9656, 0.8374], ["O", 0.7845, 0.0026, 0.7052], ["Y", 0.3046, 0.2045, 0.7267], ["Be", 0.0021, 0.8504, 0.9489], ["Y", 0.3467, 0.1431, 0.8071], ["Be", 0.0842, 0.8071, 0.8956], ["Y", 0.9405, 0.5248, 0.865], ["O", 0.7217, 0.8018, 0.8566], ["O", 0.9535, 0.8533, 0.7015], ["O", 0.3332, 0.6508, 0.8618], ["O", 0.649, 0.3369, 0.6537], ["O", 0.4901, 0.9618, 0.9622], ["O", 0.8531, 0.6879, 0.9614], ["Y", 0.445, 0.0952, 0.9286], ["Be", 0.9257, 0.2514, 0.8272], ["O", 0.9798, 0.4816, 0.6562], ["O", 0.1365, 0.1997, 0.7006], ["O", 0.0381, 0.7714, 0.8574], ["O", 0.1501, 0.8417, 0.6566], ["O", 0.8227, 0.1499, 0.6559], ["Y", 0.5516, 0.398, 0.8684], ["Be", 0.7403, 0.1745, 0.8794], ["O", 0.5084, 0.502, 0.962], ["O", 0.4274, 0.2568, 0.9024], ["O", 0.8564, 0.259, 0.7936], ["O", 0.3622, 0.3995, 0.831], ["Be", 0.8077, 0.9505, 0.7736], ["O", 0.0092, 0.8853, 0.9129], ["Y", 0.6442, 0.1779, 0.6894], ["O", 0.9166, 0.6606, 0.7796], ["Be", 0.1598, 0.6102, 0.732], ["O", 0.8381, 0.9609, 0.8085], ["O", 0.4678, 0.5377, 0.8877], ["O", 0.562, 0.2462, 0.8277], ["Be", 0.4993, 0.3328, 0.6664], ["O", 0.5314, 0.3149, 0.7022], ["Be", 0.9987, 0.0279, 0.9087], ["Y", 0.9909, 0.2879, 0.9296], ["Y", 0.3392, 0.3575, 0.9324], ["O", 0.035, 0.4153, 0.8405], ["O", 0.3388, 0.6874, 0.6542], ["Be", 0.6749, 0.3885, 0.813], ["O", 0.863, 0.6989, 0.6534], ["O", 0.0296, 0.0159, 0.6526], ["O", 0.5197, 0.0013, 0.7198], ["O", 0.1405, 0.8313, 0.9627], ["Be", 0.2709, 0.6594, 0.7724], ["Be", 0.0045, 0.0535, 0.8151], ["Be", 0.3856, 0.9592, 0.7454], ["O", 0.0863, 0.9675, 0.8162], ["Be", 0.6236, 0.9286, 0.7249], ["O", 0.5678, 0.8953, 0.8295], ["Be", 0.1504, 0.8995, 0.839], ["Y", 0.6283, 0.0805, 0.7994], ["O", 0.1611, 0.3252, 0.9636], ["Y", 0.2067, 0.688, 0.9338], ["O", 0.6522, 0.3066, 0.9611], ["O", 0.7249, 0.5708, 0.7326], ["O", 0.3332, 0.1964, 0.655], ["O", 0.762, 0.5113, 0.8362], ["O", 0.0029, 0.4881, 0.9607]]}, "definitions": "The barrier for holes is the channel's valence edge less the insulator's, and that for electrons is the insulator's conduction edge less the channel's. By our own rule, the glass's valence edge passes over one filled level for every 20 anions, which in oxides usually puts it 0.2 to 0.7 eV under the highest, and with nitrogen can put it further. Its conduction edge passes over up to as many empty levels that are spread over fewer than ten atoms.", "run_times": ["r²SCAN and HSE06 on the channel's crystal (8 atoms): 8 s on 16 vCPUs (Intel Xeon).", "melt, quench and vibrations of the glass with PET-MAD, 6 runs (117 atoms): 1,626 to 2,444 s each on 4 vCPUs (AMD EPYC).", "r²SCAN relaxation of the glass in the DFT code, 6 runs (117 atoms): 111 to 686 s each on 16 vCPUs (AMD EPYC, Intel Xeon).", "levels of the glass in the DFT code, once with HSE06 and twice with dielectric-dependent PBE0, 6 runs (117 atoms): 167 to 436 s each on 16 vCPUs (AMD EPYC, Intel Xeon).", "melt and quench of the insulator on the channel with PET-MAD, 10 runs (288 atoms): 815 to 1,579 s each on 16 vCPUs (AMD EPYC, Intel Xeon).", "r²SCAN relaxation of the stack in the DFT code, 10 runs (384 atoms): 154 to 683 s each on 16 vCPUs (AMD EPYC, Intel Xeon)."]}